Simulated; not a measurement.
{"formula": "CeBi2NpO8", "space_group": "P-1", "property": "relaxed structure and formation energy", "method": {"name": "r²SCAN", "program": "dft", "known_error": "On compounds of Pa to Cm in our tests, with or without rVV10, it missed over 50 measured formation enthalpies by 0.07 to 0.08 eV per atom and 147 volumes by 2.2% on average."}, "notes": ["A learned potential took the relaxation's first steps, and DFT finished it. No distortion of lower symmetry was looked for, except any that an order of spins or orbitals brings, so the crystal may be unstable against one.", "The values with spin–orbit coupling rest on a further run, with no atom moved and the spins started along c. All the others leave it out. With Pa to Cm we haven't tested the coupling's effect on the formation energy against measurement, and it can differ much between functionals and between programs.", "The hull is built from a list of measured and predicted phases of these elements, in the same method. Most of those were relaxed by a learned potential and then loosely by DFT, which in a few left the potential's cell as it was.", "In our tests the cohesive energies of Th to Cm missed by up to 1 eV per atom.", "Without spin–orbit coupling, which lowers free atoms of Tl, Pb, Bi and Po, the cohesive energy is too high.", "A label such as O1 counts that element's sites, in the structure's order.", "Our list of phases has no other structure of this formula, so none was compared.", "A partly filled 5f shell has several states in r²SCAN, and a calculation can end in one that is up to 0.1 eV per atom above the lowest, with another gap and another ranking of the magnetic orders.", "The moments on neptunium are the spins alone, without the orbital moment, which opposes the spin and is usually as large or larger. The real moments on neptunium, and their order, may be quite different, or they may vanish.", "Neptunium has no stable isotope, so this crystal is radioactive.", "With spin–orbit coupling a gap in r²SCAN is usually too narrow, so it needn't be nearer the real one than the gap without.", "r²SCAN can choose the wrong magnetic order, or give one to a crystal that really has none."], "caution": "Some of these results are doubtful; see the notes after them.", "values": {"formation_energy_eV_per_atom": -2.444, "energy_above_hull_meV_per_atom": 75, "cohesive_energy_eV_per_atom": 5.41, "band_gap_eV": 0.95, "gap_is_direct": false, "least_direct_gap_eV": 1.13, "density_g_per_cm3": 9.09, "volume_Å3_per_atom": 14.06, "magnetic_order": "ferromagnetic", "kind_of_order_is_decided_in_this_method": false, "net_moment_μB_per_formula_unit": 1.0, "formation_energy_with_spin_orbit_eV_per_atom": -2.378, "band_gap_with_spin_orbit_eV": 0.82, "dimensions_of_bonding": 3, "is_polar": false, "nearest_neighbours_Å": {"Np–O": 1.94, "Bi–O": 2.24, "Ce–O": 2.27}, "neighbours": {"Ce": "8 O at 2.27 to 2.49 Å [CeO₈ cube]", "Bi": "8 O at 2.24 to 2.75 Å", "Np": "8 O (4 at 1.94 to 2.10 and 4 at 2.51 to 2.55 Å) [distorted NpO₈ cube]", "O1": "2 Bi at 2.24 and 2.26 Å, 1 Ce at 2.35 Å and 1 Np at 2.55 Å", "O2": "1 Np at 1.94 Å, 1 Ce at 2.49 Å and 2 Bi at 2.74 and 2.75 Å", "O3": "2 Np at 2.10 and 2.51 Å and 2 Bi at 2.33 and 2.75 Å", "O4": "2 Bi at 2.25 and 2.56 Å and 2 Ce at 2.27 and 2.46 Å"}, "shortest_distances_of_other_pairs_Å": {"Ce–Bi": 3.64, "Bi–Np": 3.8, "Bi–Bi": 3.82, "Ce–Np": 3.86, "Ce–Ce": 3.88, "Np–Np": 3.88}, "lowest_mixture_of_other_formulas": [{"formula": "Bi2NpO6", "space_group": "Pca2_1", "share_of_atoms": 0.75, "formation_energy_eV_per_atom": -2.12, "structure_is_by_analogy": true}, {"formula": "CeO2", "space_group": "Fm-3m", "share_of_atoms": 0.25, "formation_energy_eV_per_atom": -3.718, "structure_is_from": "the Materials Project"}], "energy_above_that_mixture_meV_per_atom": 75}, "structure": {"cell": {"a": 3.875, "b": 5.659, "c": 7.721, "alpha": 86.75, "beta": 88.82, "gamma": 86.54}, "sites": [["Ce", "1a", 0, 0, 0], ["Bi", "2i", 0.4969, 0.5322, 0.2447], ["Np", "1b", 0, 0, 0.5], ["O", "2i", 0.0245, 0.2646, 0.7553], ["O", "2i", 0.0258, 0.1891, 0.2829], ["O", "2i", 0.457, 0.7851, 0.4726], ["O", "2i", 0.4916, 0.7607, 0.9965]], "relaxed_in": "r²SCAN", "before_relaxation": {"source": "a calculated one from the Alexandria database", "space_group": "P-1", "cell": {"a": 3.891, "b": 5.636, "c": 7.767, "alpha": 86.76, "beta": 89.18, "gamma": 86.48}, "sites": [["Ce", "1a", 0, 0, 0], ["Bi", "2i", 0.4982, 0.5214, 0.2456], ["Np", "1b", 0, 0, 0.5], ["O", "2i", 0.0239, 0.2606, 0.7539], ["O", "2i", 0.0263, 0.1968, 0.2792], ["O", "2i", 0.4595, 0.7812, 0.4788], ["O", "2i", 0.4907, 0.7598, 0.9929]]}}, "notes_on_the_results": {"notes": ["Through its 8 O, Ce shares edges with 2 Ce, 8 Bi and 2 Np. Through its 8 O, Bi shares edges with 4 Ce, 4 Bi and 4 Np. Through its 8 O, Np shares edges with 2 Ce, 8 Bi and 2 Np.", "The formation energy is relative to fcc Ce, rhombohedral Bi, α-Np and O₂ molecules.", "The magnetic order is undecided, since the lowest states are too close to rank with confidence.", "The band gap is indirect, from a point near k = (0.06, −0.45, 0.06) to the zone-boundary point k = (0.5, 0, 0). Both edges of the gap belong to the majority spin. The least direct gap within one spin lies at a point near k = (0.4, 0.43, −0.1). r²SCAN puts the filled 5f levels of neptunium too high and the empty ones too low, so the real gap may be much wider than r²SCAN's, as it was by 1.5 to 2 eV in our tests of three dioxides. Here k is in the reciprocal axes of the conventional cell.", "Spin–orbit coupling changes the gap by at most a third, and on average narrows the direct gaps by under a third of the least one, so the bands are taken not to be inverted by it."]}, "run_times": {"relaxation_and_ground_state": ["The learned potential PET-OMat, first guess at the structure, which DFT may not use (12 atoms): 11 s on 4 vCPUs (AMD EPYC).", "r²SCAN single point, 2 runs (12 atoms): 48 s (112 k-points, light settings) and 98 s (60 k-points, spin-polarised) on 4 vCPUs (Intel Xeon).", "r²SCAN single point, 27 runs (spin-polarised): from 16 s (24 atoms, 60 k-points, light settings) to 11 min (48 atoms, 35 k-points, light settings) on 16 vCPUs, summing to 39 min.", "r²SCAN relaxation (12 atoms, 120 k-points, spin-polarised, 10 steps): 72 s on 16 vCPUs (AMD EPYC).", "r²SCAN single point with band energies, 5 runs (12 atoms, spin-polarised): from 38 s (80 k-points, bands at 20 k-points) to 3.4 min (240 k-points, bands at 15 k-points) on 16 vCPUs (Intel Xeon), summing to 8.7 min.", "r²SCAN+SOC single point with band energies, 2 runs (12 atoms, 80 k-points): 3.9 min (bands at 20 k-points) and 21 min (with a search for the band edges over many further k-points) on 16 vCPUs (Intel Xeon).", "Together these used 20 vCPU-hours."]}}